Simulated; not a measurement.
{"formula": "TaNiRuZn", "space_group": "I-4m2", "property": "Bader charges", "method": {"name": "r²SCAN, with Bader's analysis of the density", "program": "our DFT code", "known_error": "In our tests on over 100 crystals, our DFT code's and VASP's mean charges of an element differed by 0.01 e in the median, and by about 0.3 e at most, in perchlorates, where our DFT code's match a calculation with all the electrons."}, "notes": ["A Bader charge is not an oxidation state: in a salt it's usually smaller, and in an alloy it also counts how the atoms share the space.", "Our own script averages the atoms' charges, and gives any maximum of the density on a bond between two like atoms of a non-metal or metalloid to those atoms.", "Electrons between the atoms, as in an electride, count as an atom's unless the density has a maximum there.", "The values leave out spin–orbit coupling."], "values": {"mean_charges_e": {"Ta": 1.3, "Ni": -0.46, "Ru": -0.96, "Zn": 0.13}, "mean_basin_volumes_Å3": {"Ta": 13.2, "Ni": 12.8, "Ru": 17.4, "Zn": 11.6}}, "structure": {"cell": {"a": 4.021, "c": 6.802}, "sites": [["Ta", "2a", 0, 0, 0], ["Ni", "2c", 0, 0.5, 0.25], ["Ru", "2d", 0, 0.5, 0.75], ["Zn", "2b", 0, 0, 0.5]], "relaxed_in": "r²SCAN", "starting_structure": "a calculated one from the Alexandria database"}, "ground_state": {"method": "r²SCAN", "program": "our DFT code", "energy_above_hull_meV_per_atom": 56, "magnetic_order": "none"}, "run_times": {"this_property": ["Our DFT code, r²SCAN single point with Bader charges (4 atoms, 3,888 k-points): 40 s on 4 vCPUs (Intel Xeon)."]}}